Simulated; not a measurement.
{"formula": "K3Ce2HfS6", "space_group": "C2/m", "property": "relaxed structure and formation energy", "method": {"name": "r²SCAN+rVV10", "program": "dft", "known_error": "On compounds with a large volume per atom in our tests, it missed measured formation enthalpies by 0.06 eV per atom and volumes by 1.7% on average. Its competing phases and elements may have used any of our builds. Put on one zero, their energies agreed within 0.13 meV per atom in nine of ten, but about one magnetic run in fifty ended in another state."}, "notes": ["A learned potential took the relaxation's first steps, and DFT finished it. No distortion of lower symmetry was looked for, except any that an order of spins or orbitals brings, so the crystal may be unstable against one.", "The values with spin–orbit coupling rest on a further run, with no atom moved and the spins started along c. All the others leave it out.", "The hull is built from a list of measured and predicted phases of these elements, in the same method. Most of those were relaxed by a learned potential and then loosely by DFT, which in a few left the potential's cell as it was.", "In our tests the cohesive energies of 22 transition metals missed by 0.4 eV per atom on average, and a compound carries its elements' errors in proportion.", "The states at the Fermi level are averaged over about 0.1 eV.", "A label such as K1 counts that element's sites, in the structure's order.", "The formation energy is relative to bcc K, fcc Ce, hcp Hf and orthorhombic S₈.", "Our list of phases has no other structure of this formula, so none was compared.", "r²SCAN leaves the 4f electron of trivalent Ce at the Fermi level, which can make an insulator a metal. A partly filled 4f shell has several states in r²SCAN, and a calculation can end in one that is up to 0.1 eV per atom above the lowest.", "r²SCAN+rVV10 can give a metal moments that are too large, or that the real one lacks, and can choose the wrong order.", "The moment on Ce is the spin alone, without the orbital moment, which opposes the spin and is usually larger."], "caution": "Some of these results are doubtful; see the notes after them.", "values": {"formation_energy_eV_per_atom": -1.964, "energy_above_hull_meV_per_atom": 45, "cohesive_energy_eV_per_atom": 5.01, "band_gap_eV": 0.0, "states_at_fermi_level_per_eV_per_atom": 0.48, "unenhanced_sommerfeld_coefficient_mJ_per_K2_per_mol_of_atoms": 1.13, "density_g_per_cm3": 4.13, "volume_Å3_per_atom": 25.75, "magnetic_order": "antiferromagnetic", "kind_of_order_is_decided_in_this_method": false, "net_moment_μB_per_formula_unit": 0.0, "formation_energy_with_spin_orbit_eV_per_atom": -1.961, "band_gap_with_spin_orbit_eV": 0.0, "states_at_fermi_level_with_spin_orbit_per_eV_per_atom": 0.49, "dimensions_of_bonding": 3, "is_polar": false, "nearest_neighbours_Å": {"Hf–S": 2.61, "Ce–S": 2.86, "K–S": 3.1}, "neighbours": {"K1": "6 S (4 at 3.10 and 2 at 3.32 Å) [KS₆ octahedron, angles 74 to 106°]", "K2": "6 S (2 at 3.11, 2 at 3.13 and 2 at 3.27 Å) [KS₆ octahedron, angles 73 to 103°]", "Ce": "6 S at 2.86 Å [CeS₆ octahedron, angles 80 to 95°]", "Hf": "6 S (4 at 2.61 and 2 at 2.62 Å) [HfS₆ octahedron]", "S1": "1 Hf at 2.62 Å, 2 Ce at 2.86 Å and 3 K (2 at 3.13 and 1 at 3.32 Å)", "S2": "1 Hf at 2.61 Å, 2 Ce at 2.86 Å and 3 K (1 at 3.10, 1 at 3.11 and 1 at 3.27 Å)"}, "shortest_distances_of_other_pairs_Å": {"K–K": 3.98}, "lowest_mixture_of_other_formulas": [{"formula": "KCeS2", "space_group": "R-3m", "share_of_atoms": 0.667, "formation_energy_eV_per_atom": -2.144, "structure_is_from": "the Materials Project"}, {"formula": "K2HfS3", "space_group": "P6_3/mcm", "share_of_atoms": 0.25, "formation_energy_eV_per_atom": -1.735, "structure_is_by_analogy": true}, {"formula": "HfS", "space_group": "P-6m2", "share_of_atoms": 0.083, "formation_energy_eV_per_atom": -1.741, "structure_is_from": "the Materials Project"}], "energy_above_that_mixture_meV_per_atom": 45}, "structure": {"cell": {"a": 7.005, "b": 12.132, "c": 7.643, "beta": 107.91}, "sites": [["K", "2a", 0, 0, 0], ["K", "4g", 0, 0.3284, 0], ["Ce", "4h", 0, 0.1662, 0.5], ["Hf", "2d", 0, 0.5, 0.5], ["S", "4i", 0.2642, 0, 0.7069], ["S", "8j", 0.2217, 0.3471, 0.7061]], "relaxed_in": "r²SCAN+rVV10", "before_relaxation": {"source": "a calculated one from the Alexandria database", "space_group": "C2/m", "cell": {"a": 7.001, "b": 12.125, "c": 7.758, "beta": 107.6}, "sites": [["K", "2a", 0, 0, 0], ["K", "4g", 0, 0.3307, 0], ["Ce", "4h", 0, 0.1664, 0.5], ["Hf", "2d", 0, 0.5, 0.5], ["S", "4i", 0.2598, 0, 0.7026], ["S", "8j", 0.222, 0.3457, 0.7026]]}}, "notes_on_the_results": {"notes": ["Through its 6 S, Ce shares edges with 3 Ce and 3 Hf. Through its 6 S, Hf shares edges with 6 Ce. That count leaves out K.", "The magnetic order is undecided, since the states that were compared may fill their orbitals differently.", "Its Fermi level lies about 0.4 eV above a gap of about 0.3 eV, with 2 electrons between them for every 24 atoms."]}, "run_times": {"relaxation_and_ground_state": ["The learned potential PET-MAD, first guess at the structure, which DFT may not use (12 atoms): 19 s on 4 vCPUs (Intel Xeon).", "r²SCAN+rVV10 single point (12 atoms, 32 k-points, spin-polarised): 9.6 min on 4 vCPUs (Intel Xeon).", "r²SCAN+rVV10 single point, 13 runs (spin-polarised): from 70 s (12 atoms, 180 k-points, light settings) to 24 min (48 atoms, 48 k-points, light settings) on 16 vCPUs (Intel Xeon), summing to 61 min.", "r²SCAN+rVV10 single point, 2 runs (24 atoms, 144 k-points, spin-polarised): 15 to 16 min each on 32 vCPUs (Intel Xeon).", "r²SCAN+rVV10 relaxation, 2 runs (12 atoms, spin-polarised, 5 steps): 6.5 min (135 k-points) and 8.4 min (294 k-points) on 16 vCPUs (Intel Xeon).", "r²SCAN+rVV10 relaxation (24 atoms, 72 k-points, spin-polarised, 4 steps): 16 min on 32 vCPUs (Intel Xeon).", "r²SCAN+rVV10 single point, 4 runs: from 11 s (12 atoms, 180 k-points, light settings) to 3.8 min (24 atoms, 90 k-points, spin-polarised, light settings) on 16 vCPUs (Intel Xeon), summing to 6.8 min.", "r²SCAN+rVV10 relaxation (24 atoms, 72 k-points, spin-polarised, 4 steps): 92 s on 16 vCPUs (Intel Xeon).", "r²SCAN+rVV10 single point with band energies (24 atoms, 144 k-points, bands at 226 k-points, spin-polarised): 4.4 min on 16 vCPUs (Intel Xeon).", "r²SCAN+rVV10 single point with density of states (24 atoms, 32 k-points, 256-point k-mesh for the density of states, spin-polarised): 72 s on 16 vCPUs (Intel Xeon).", "r²SCAN+rVV10+SOC single point with density of states (24 atoms, 32 k-points, 256-point k-mesh for the density of states): 14 min on 16 vCPUs (Intel Xeon).", "Together these used 54 vCPU-hours."]}}